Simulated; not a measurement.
{"formula": "Ca2Ta2O6F", "space_group": "Fd-3m", "property": "magnetic ground state among collinear orders", "method": {"name": "r²SCAN", "program": "dft", "known_error": "On oxides and halides that come out as metals without a U in our tests, it told rightly whether a magnet has a net moment or is an antiferromagnet in 25 of 44, and gave moments to 32 of 38 that have no magnetic order. Its competing phases and elements may have used one too. Put on one zero, their energies agreed within 0.13 meV per atom in nine of ten, but about one magnetic run in fifty ended in another state."}, "notes": ["The moments are spins alone, and a site's is that within a sphere whose radius is about 0.4 of its atom's shortest bond.", "The values with spin–orbit coupling rest on a further run, with no atom moved and the spins started along c. All the others leave it out.", "The polarisation is averaged over about 0.1 eV.", "Without a U, r²SCAN can turn an insulating oxide or halide with moments into a metal.", "r²SCAN can give a metal moments that are too large, or that the real one lacks, and can choose the wrong order."], "caution": "Some of these results are doubtful; see the notes after them.", "structure": {"origin_choice": 2, "cell": {"a": 10.333}, "sites": [["Ca", "16c", 0, 0, 0], ["Ta", "16d", 0.5, 0.5, 0.5], ["O", "48f", 0.4166, 0.125, 0.125], ["F", "8a", 0.125, 0.125, 0.125]], "relaxed_in": "r²SCAN", "starting_structure": "a measured one from the Crystallography Open Database"}, "values": {"magnetic_order": "ferromagnetic", "kind_of_order_is_decided_in_this_method": false, "net_moment_μB_per_formula_unit": 0.99, "magnetisation_T": 0.083, "site_moments_μB": {"Ta": 0.17}, "spin_polarisation_at_fermi_level_percent": 83, "with_spin_orbit": {"sizes_of_spin_moments_μB": {"Ta": 0.16}, "net_spin_moment_μB_per_formula_unit": 0.94}, "without_it_on_the_same_k_points": {"sizes_of_spin_moments_μB": {"Ta": 0.17}, "net_spin_moment_μB_per_formula_unit": 0.98}, "list_of_orders": [{"order": "parallel spins", "energy_meV_per_magnetic_atom": -13.9}, {"order": "no moments", "energy_meV_per_magnetic_atom": 0}]}, "ground_state": {"method": "r²SCAN", "program": "dft", "energy_above_hull_meV_per_atom": 77}, "notes_on_the_results": {"notes": ["By their coarse meshes of k-points, the list's energies can be several meV off.", "The magnetic order is undecided, since a rougher run with opposed spins, which are slight within the atomic spheres, ended near or below parallel spins and wasn't followed up. The values are for the lowest of the other states.", "No state is clearly lower than this one, of those found from five collinear starts. The list's distances and energies, per Ta, are from rougher runs with fewer k-points, on the structure relaxed from parallel spins. With the two compared states relaxed and with the full k-points, the best other state lies 19.2 meV per Ta higher. One rougher run, whose opposed spins are slight within the atomic spheres, ended 0.7 meV per Ta above parallel spins, and isn't counted among the other states. So their lead may be smaller.", "The Ta ions lie on a symmetry axis and, by a rough count from the net moment, may have their d level partly filled, and no run started from a Jahn–Teller distortion that alternates from ion to ion. So r²SCAN could have missed a gap that needs such a distortion, or an order of the orbitals or charges.", "It isn't a half-metal: the minority spin has a gap of 4.12 eV, but the Fermi level lies 0.09 eV above it."]}}